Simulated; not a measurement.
{"formula": "CaCuScTe3", "space_group": "Pnma", "property": "relaxed structure and formation energy", "method": {"name": "r²SCAN+rVV10", "program": "dft"}, "notes": ["The values with spin–orbit coupling rest on a further run, with no atom moved. All the others leave it out.", "The hull is built from a list of measured and predicted phases of these elements, in the same method. Most of those were relaxed by a learned potential and then loosely by DFT, which in a few left the potential's cell as it was.", "In our tests the cohesive energies of 22 transition metals missed by 0.4 eV per atom on average, and a compound carries its elements' errors in proportion.", "A label such as Te1 counts that element's sites, in the structure's order.", "The formation energy is relative to fcc Ca, fcc Cu, hcp Sc (ferromagnetic in r²SCAN+rVV10, unlike the real metal; the moments lower that metal by about 40 meV per Sc atom) and trigonal Te.", "Our list of phases has no other structure of this formula, so none was compared.", "Its band edges weren't searched for again with spin–orbit coupling, so its gap with that may be too wide. Its two gaps alone don't show whether spin–orbit coupling has inverted the bands.", "r²SCAN+rVV10 puts Cu's and Ag's filled d levels too high, so such a compound's gap is typically 0.6 to 1.1 eV too narrow, and can close.", "With spin–orbit coupling a gap in r²SCAN+rVV10 is usually too narrow, unless the bands are inverted, so it needn't be nearer the real one than the gap without."], "caution": "Some of these results are doubtful; see the notes after them.", "structure": {"cell": {"a": 10.898, "b": 4.144, "c": 13.948}, "sites": [["Ca", "4c", 0.228, 0.25, 0.0105], ["Cu", "4c", 0.2598, 0.25, 0.7224], ["Sc", "4c", 0.478, 0.25, 0.2461], ["Te", "4c", 0.0776, 0.25, 0.6059], ["Te", "4c", 0.2322, 0.25, 0.3353], ["Te", "4c", 0.4553, 0.25, 0.6138]], "relaxed_in": "r²SCAN+rVV10", "before_relaxation": {"source": "a calculated one from the Open Quantum Materials Database", "space_group": "Pnma", "cell": {"a": 10.957, "b": 4.162, "c": 14.012}, "sites": [["Ca", "4c", 0.2275, 0.25, 0.0131], ["Cu", "4c", 0.2585, 0.25, 0.7209], ["Sc", "4c", 0.4763, 0.25, 0.246], ["Te", "4c", 0.0754, 0.25, 0.6039], ["Te", "4c", 0.2311, 0.25, 0.3358], ["Te", "4c", 0.4574, 0.25, 0.6135]]}}, "values": {"formation_energy_eV_per_atom": -1.239, "energy_above_hull_meV_per_atom": 21, "cohesive_energy_eV_per_atom": 4.25, "band_gap_eV": 0.45, "gap_is_direct": true, "least_direct_gap_eV": 0.45, "density_g_per_cm3": 5.6, "volume_Å3_per_atom": 26.25, "magnetic_order": "none", "formation_energy_with_spin_orbit_eV_per_atom": -1.229, "band_gap_with_spin_orbit_eV": 0.25, "least_direct_gap_with_spin_orbit_eV": 0.25, "dimensions_of_bonding": 3, "is_polar": false, "nearest_neighbours_Å": {"Cu–Te": 2.57, "Sc–Te": 2.91, "Ca–Te": 3.22}, "neighbours": {"Ca": "7 Te at 3.22 to 3.44 Å", "Cu": "4 Te (1 at 2.57, 2 at 2.60 and 1 at 2.61 Å) and 2 Sc at 3.33 Å [CuTe₄ tetrahedron, angles 105 to 114°]", "Sc": "6 Te at 2.91 to 2.99 Å and 2 Cu at 3.33 Å [ScTe₆ octahedron, angles 86 to 95°]", "Te1": "1 Cu at 2.57 Å, 2 Sc at 2.91 Å and 2 Ca at 3.25 Å", "Te2": "2 Cu at 2.60 Å (105° apart), 2 Sc at 2.95 and 2.99 Å and 2 Ca at 3.23 Å", "Te3": "1 Cu at 2.61 Å, 2 Sc at 2.94 Å and 3 Ca (2 at 3.22 and 1 at 3.44 Å)"}, "shortest_distances_of_other_pairs_Å": {"Ca–Cu": 3.61}, "lowest_mixture_of_other_formulas": [{"formula": "Sc2Te3", "space_group": "Fddd", "share_of_atoms": 0.417, "formation_energy_eV_per_atom": -1.442, "structure_is_from": "the Materials Project"}, {"formula": "CaTe", "space_group": "Fm-3m", "share_of_atoms": 0.333, "formation_energy_eV_per_atom": -1.927, "structure_is_from": "the Materials Project"}, {"formula": "Cu7Te4", "space_group": "P-3m1", "share_of_atoms": 0.229, "formation_energy_eV_per_atom": -0.071, "structure_is_from": "OQMD"}, {"formula": "Cu", "share_of_atoms": 0.021}], "energy_above_that_mixture_meV_per_atom": 21}, "notes_on_the_results": {"notes": ["DFT reaches this structure both by itself and after a learned potential has taken the relaxation's first steps. No distortion of lower symmetry was looked for, except any that an order of spins or orbitals brings, so the crystal may be unstable against one.", "With a gap as narrow as this crystal's, r²SCAN+rVV10 can put the wrong valley lowest, as it does in Ge.", "Through its 7 Te, Ca shares faces with 2 Ca, edges with 2 Ca, 3 Cu and 4 Sc, and corners with 3 Cu and 6 Sc. Through its 4 Te, Cu shares edges with 3 Ca and 4 Sc, and corners with 3 Ca and 2 Cu (Cu–Te–Cu 105°). Through its 6 Te, Sc shares edges with 4 Ca, 4 Cu and 2 Sc, and corners with 6 Ca and 2 Sc (Sc–Te–Sc 133°).", "No moments survive from a start with parallel spins.", "The band gap is direct, at Γ."], "on_the_method": {"known_error": "On compounds with a large volume per atom in our tests, it missed measured formation enthalpies by 0.06 eV per atom and volumes by 1.7% on average. Its competing phases and elements may have used any of our builds. Put on one zero, their energies agreed within 0.13 meV per atom in nine of ten, but about one magnetic run in fifty ended in another state."}}, "run_times": {"relaxation_and_ground_state": ["The learned potential PET-MAD, first guess at the structure, which DFT may not use (24 atoms): 17 s on 4 vCPUs (AMD EPYC).", "r²SCAN+rVV10 single point, 5 runs (24 atoms): from 24 s (20 k-points, spin-polarised) to 48 s (96 k-points) on 16 vCPUs (Intel Xeon), summing to 2.8 min.", "r²SCAN+rVV10 single point (24 atoms, 20 k-points): 33 s on 4 vCPUs (Intel Xeon).", "r²SCAN+rVV10 relaxation, 2 runs (24 atoms): 19 s (20 k-points, 4 steps) and 41 s (36 k-points, 6 steps) on 16 vCPUs (Intel Xeon).", "r²SCAN+rVV10 single point with band energies, 2 runs (24 atoms, 40 k-points): 25 s (bands at 4 k-points) and 51 s (bands at 74 k-points) on 16 vCPUs (Intel Xeon).", "r²SCAN+rVV10+SOC single point with band energies (24 atoms, 20 k-points, bands at 10 k-points): 53 s on 16 vCPUs (Intel Xeon).", "Together these used 98 vCPU-minutes."]}}